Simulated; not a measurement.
{"formula": "La3Cu2Ge3", "space_group": "Cmcm", "property": "relaxed structure and formation energy", "method": {"name": "r²SCAN", "program": "dft", "known_error": "On alloys and other crystals with few anions or none in our tests, it missed measured formation enthalpies by 0.05 eV per atom and volumes by 1.5% on average. Its competing phases and elements may have used any of our builds. Put on one zero, their energies agreed within 0.13 meV per atom in nine of ten, but about one magnetic run in fifty ended in another state."}, "notes": ["The hull is built from a list of measured and predicted phases of these elements, in the same method. Most of those were relaxed by a learned potential and then loosely by DFT, which in a few left the potential's cell as it was.", "In our tests the cohesive energies of 22 transition metals missed by 0.4 eV per atom on average, and a compound carries its elements' errors in proportion.", "The states at the Fermi level are averaged over about 0.1 eV.", "A label such as La1 counts that element's sites, in the structure's order.", "The formation energy is relative to double hcp La, fcc Cu and diamond Ge.", "Our list of phases has no other structure of this formula, so none was compared."], "caution": "Some of these results are doubtful; see the notes after them.", "values": {"formation_energy_eV_per_atom": -0.736, "energy_above_hull_meV_per_atom": 65, "cohesive_energy_eV_per_atom": 4.64, "band_gap_eV": 0.0, "states_at_fermi_level_per_eV_per_atom": 0.77, "unenhanced_sommerfeld_coefficient_mJ_per_K2_per_mol_of_atoms": 1.82, "density_g_per_cm3": 6.78, "volume_Å3_per_atom": 23.3, "magnetic_order": "none", "dimensions_of_bonding": 3, "is_polar": false, "nearest_neighbours_Å": {"Cu–Ge": 2.47, "La–Ge": 3.05}, "neighbours": {"La1": "5 Ge (2 at 3.05 and 3 at 3.20 Å), 4 Cu at 3.10 Å and 6 La (2 at 3.99 and 4 at 4.02 Å)", "La2": "7 Ge at 3.13 to 3.36 Å, 4 Cu (2 at 3.19, 1 at 3.25 and 1 at 3.30 Å) and 3 La (1 at 3.99 and 2 at 4.02 Å)", "Cu": "3 Ge (2 at 2.47 and 1 at 2.58 Å) and 6 La at 3.10 to 3.30 Å", "Ge1": "2 Cu at 2.58 Å (107° apart) and 7 La (3 at 3.20 and 4 at 3.33 Å)", "Ge2": "2 Cu at 2.47 Å, 1 Ge at 2.50 Å and 6 La at 3.05 to 3.36 Å"}, "lowest_mixture_of_other_formulas": [{"formula": "LaCuGe", "space_group": "P6_3/mmc", "share_of_atoms": 0.6, "formation_energy_eV_per_atom": -0.743, "structure_is_by_analogy": true}, {"formula": "La3Cu2Ge4", "space_group": "C2/m", "share_of_atoms": 0.225, "formation_energy_eV_per_atom": -0.818, "structure_is_from": "Alexandria"}, {"formula": "La4Ge3", "space_group": "I-43d", "share_of_atoms": 0.175, "formation_energy_eV_per_atom": -0.974, "structure_is_by_analogy": true}], "energy_above_that_mixture_meV_per_atom": 65}, "structure": {"cell": {"a": 4.301, "b": 11.137, "c": 15.567}, "sites": [["La", "4c", 0, 0.0725, 0.25], ["La", "8f", 0, 0.358, 0.0953], ["Cu", "8f", 0, 0.3519, 0.6167], ["Ge", "4c", 0, 0.7854, 0.25], ["Ge", "8f", 0, 0.083, 0.0541]], "relaxed_in": "r²SCAN", "before_relaxation": {"source": "a calculated one from the Alexandria database", "space_group": "Cmcm", "cell": {"a": 4.452, "b": 10.881, "c": 14.932}, "sites": [["La", "4c", 0, 0.1232, 0.25], ["La", "8f", 0, 0.4052, 0.109], ["Cu", "8f", 0, 0.2967, 0.5938], ["Ge", "4c", 0, 0.8227, 0.25], ["Ge", "8f", 0, 0.1147, 0.0396]]}}, "notes_on_the_results": {"notes": ["DFT reaches this structure both by itself and after a learned potential has taken the relaxation's first steps. No distortion of lower symmetry was looked for, except any that an order of spins or orbitals brings, so the crystal may be unstable against one.", "The crystal's relaxation moved far from the starting structure.", "No lower state came from starting with parallel or opposed spins. The first, coarse run had moments, which died in the relaxation."]}, "run_times": {"relaxation_and_ground_state": ["The learned potential PET-MAD, first guess at the structure, which DFT may not use (16 atoms): 13 s on 4 vCPUs (Intel Xeon).", "r²SCAN single point, 2 runs (16 atoms, spin-polarised): 43 s (30 k-points) and 44 s (24 k-points) on 4 vCPUs (Intel Xeon).", "r²SCAN single point, 11 runs: from 8 s (16 atoms, 180 k-points, light settings) to 1.8 min (32 atoms, 90 k-points, spin-polarised, light settings) on 16 vCPUs, summing to 8.3 min.", "r²SCAN relaxation, 5 runs (16 atoms, spin-polarised): from 60 s (40 k-points, 11 steps) to 2.0 min (120 k-points, 7 steps) on 16 vCPUs (Intel Xeon), summing to 8.1 min.", "r²SCAN single point with band energies (16 atoms, 180 k-points, bands at 130 k-points): 46 s on 16 vCPUs (Intel Xeon).", "Together these used 4.7 vCPU-hours."]}}